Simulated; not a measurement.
{"formula": "Ba2SrSnS4", "space_group": "Imma", "property": "point defect", "of": {"defect": "S vacancy", "site": ["S", "8i", 0.2388, 0.25, 0.505]}, "method": {"name": "r²SCAN+rVV10 supercell at one k-point, searched from several starting structures in PBEsol, corrected for its size, and set against HSE06's band edges", "program": "VASP 6.6.1, with our DFT code for the band edges and the permittivity, and pydefect 0.10.1 for the correction", "known_error": "Seven anion vacancies' levels were 0.6 eV from measured ones on average; formation energies were 0.5 eV off for Schottky and Frenkel pairs, nearly all in halides, and a like calculation of neutral oxygen vacancies was 0.8 eV off."}, "notes": ["The remaining notes are on the crystal's structure and ground state.", "The gap in r²SCAN+rVV10 is typically 20 to 30% too narrow, by our tests."], "caution": "Some of these results are doubtful; see the notes after them.", "values": {"stable_charges": null, "transition_levels": null, "formation_energy_with_fermi_level_at_valence_band_top_eV": null, "formation_energy_with_fermi_level_in_mid_gap_eV": null}, "structure": {"cell": {"a": 8.696, "b": 8.728, "c": 12.313}, "sites": [["Ba", "4a", 0, 0, 0], ["Ba", "4c", 0.25, 0.25, 0.25], ["Sr", "4d", 0.25, 0.25, 0.75], ["Sn", "4b", 0, 0, 0.5], ["S", "8h", 0, 0.0099, 0.7441], ["S", "8i", 0.2388, 0.25, 0.505]], "relaxed_in": "r²SCAN+rVV10", "starting_structure": "a calculated one from the Alexandria database"}, "ground_state": {"method": "r²SCAN+rVV10", "program": "our DFT code", "energy_above_hull_meV_per_atom": 79, "magnetic_order": "none"}, "notes_on_the_results": {"notes": ["By its imaginary polar vibration the perfect crystal would distort at 0 K, and these numbers are for the undistorted form.", "Charges from +2 to 0 were calculated, in a supercell of 64 atoms whose images lie 12.3 Å apart. There, at one mean-value k-point, away from Γ, VASP relaxed seven defect structures with PBEsol, and then, with r²SCAN+rVV10, the best at each charge that the defect held. A relaxation stops, often at its first step in the second functional, once it is predicted to gain under 4 meV more in the first or 8 meV in the second, and that gain is counted. One that runs out of steps may have up to 50 meV left. The size correction (after Kumagai and Oba) uses a static permittivity taken as 21 to over 200 by axis. In our DFT code's perturbation theory with r²SCAN a polar vibration is imaginary, at 53i cm⁻¹, so the crystal has no static permittivity of its own, and that vibration is taken as real and very soft. Of two sites it is on the one that is lowest at a charge of +2, by 0.22 eV in PBEsol. Its other charges were started only there, and on another site its levels may differ.", "The band edges are HSE06's, by our DFT code, 2.3 eV apart. Aligned by the mean electrostatic potential, HSE06's valence-band top lies 0.30 eV below r²SCAN+rVV10's, and its conduction-band bottom 0.24 eV above r²SCAN+rVV10's, whose gap is 1.81 eV with the supercell's settings. These values leave out spin–orbit coupling, which hardly changes the ground state's gap. Unless it is said below, a deep level stays put while those edges move, so its depth changes by that edge's shift.", "The defect's levels aren't settled, since the perfect crystal itself gains by the distortion that the defect sets off.", "What follows is what came out all the same, and none of it is settled. Started from the distortion around one of the defect's states, the perfect supercell falls by 0.21 eV in PBEsol, and each state's energy may hold a gain of that kind. As the Fermi level rises through the gap, the defect's charge goes from +2 to +1, then 0. (+2/+1) lies 0.99 eV above the valence-band top and 1.36 eV below the conduction-band bottom. (+1/0) lies 1.87 eV above the valence-band top and 0.48 eV below the conduction-band bottom.", "At a charge of +2, its 2 nearest Sn (at first 3.01 Å away) move about 0.05 Å outwards, its nearest Sr (at first 3.02 Å away) moves about 0.2 Å outwards, and its 3 nearest Ba (at first 3.15 Å away) move by 0.1 to 0.3 Å outwards. At a charge of +1, with one unpaired electron and 58% of the atoms' spin on one Sn, its 2 nearest Sn (at first 3.01 Å away) move by up to 0.1 Å outwards and 0.4 Å inwards, its nearest Sr (at first 3.02 Å away) moves about 0.15 Å outwards, and its 3 nearest Ba (at first 3.15 Å away) move by up to 0.3 Å outwards and 0.1 Å inwards. At a charge of 0, its 2 nearest Sn (at first 3.01 Å away) move about 0.35 Å inwards, its nearest Sr (at first 3.02 Å away) moves about 0.2 Å outwards, and its 3 nearest Ba (at first 3.15 Å away) move by under 0.05 Å on average.", "Formation energy, not settled: 1.85 eV with the Fermi level in mid-gap (−0.30 eV at the valence-band top and 2.55 eV at the conduction-band bottom), under the conditions of growth that favour the defect most, with a chemical potential, counted from the element at 0 K, of −1.22 eV for S, in equilibrium with elemental Sn, solid BaS from the Materials Project and solid BaSnS₂ from the Materials Project. Under the conditions that favour it least, it costs 0.27 eV more. Where the energy is below zero, the defect would form until it had moved the Fermi level. These energies put the crystal 79 meV per atom above its competing phases of other formulas, so it is taken as level with them, which narrows the chemical potentials' range or fixes them.", "At a charge of +2 the defect can capture an electron from the conduction-band bottom, which frees 1.36 eV. Its luminescence isn't settled, since its levels aren't, so these numbers are only for information. The atoms then move, by 13.9 amu^½ Å in mass-weighted distance, and give 1.08 eV to phonons, so the emission peaks at 0.27 eV. Of that relaxation, 0.29 eV is the correction for the cell's size, mostly for the ions' polarisation beyond it. The motion and its forces are only those within the cell. By the forces that set off that motion, the phonons' mean energy is 13 meV, and so the Huang–Rhys factor is 85. That makes the band 0.28 eV wide at half its height in the cold, and 0.56 eV at 300 K. The two states' parabolas cross 0.02 eV up, which is the classical barrier to capture without light. Any error in HSE06's gap passes into these energies.", "No run was made at a negative charge, since the search stops where PBEsol shows no level of the defect's own for more electrons, so such a state isn't ruled out."]}, "run_times": {"this_property": ["Our DFT code, r²SCAN single point, 2 runs (16 atoms): 10 s (3×3×3 k-mesh) and 25 s (108 k-points) on 4 vCPUs (AMD EPYC).", "Our DFT code, r²SCAN single point with band energies, 2 runs (16 atoms, 3×3×3 k-mesh): 11 s (bands at 37 k-points) and 15 s (bands at 56 k-points) on 16 vCPUs (AMD EPYC).", "Our DFT code, r²SCAN single point with band energies (16 atoms, 48 k-points, bands at 4 k-points): 28 s on 4 vCPUs (Intel Xeon).", "Our DFT code, HSE06 single point with band energies (16 atoms, 3×3×3 k-mesh, bands at 4 k-points): 93 s on 16 vCPUs (AMD EPYC).", "Our DFT code, r²SCAN DFPT Γ-point phonons, permittivity and Born charges with their ground state (16 atoms, 3×3×3 k-mesh, further k-points of its own for the field's response): 1.8 min on 16 vCPUs (Intel Xeon).", "pydefect, finite-size charge corrections, 9 runs: 2 to 4 s each on 4 vCPUs, summing to 24 s.", "Its runs, timed or not, include those on the perfect crystal, and any on an element, but not those behind its hull of competing phases."]}}